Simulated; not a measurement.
{"formula": "Rb2SmAcTe4", "space_group": "P2/m", "property": "band gap", "method": {"name": "HSE06, without phonons or spin–orbit coupling, but for the values that name the coupling", "program": "our DFT code", "known_error": "In our tests on six semiconductors with 4f electrons in the core, HSE06's gap was narrower than the measured one, mostly an edge of absorption, by 0.35 eV on average and by up to 0.6."}, "notes": ["Real 4f levels can lie within the gap, and absorb light below it.", "Coordinates of k are in the reciprocal axes of the conventional cell.", "The remaining notes are on the crystal's structure and ground state.", "Sm is calculated as trivalent, with its 4f electrons held in the core, so their moment and levels are left out. Its PAW file is pslibrary's, regenerated with an added f projector that was set by agreement with VASP.", "Sm's empty 4f level may really lie below the conduction band, and narrow the gap.", "The ground state's values with spin–orbit coupling are our DFT code's without it, plus the changes that VASP finds in r²SCAN, since our DFT code can't add it with our PAW files that hold 4f electrons in the core."], "caution": "The crystal's structure or ground state is in some doubt; see the notes after the results.", "structure": {"cell": {"a": 8.158, "b": 4.7, "c": 8.87, "beta": 107.76}, "sites": [["Rb", "1a", 0, 0, 0], ["Rb", "1e", 0.5, 0.5, 0], ["Sm", "1f", 0, 0.5, 0.5], ["Ac", "1g", 0.5, 0, 0.5], ["Te", "2m", 0.2234, 0, 0.7074], ["Te", "2n", 0.2486, 0.5, 0.286]], "relaxed_in": "r²SCAN+rVV10", "starting_structure": "a calculated one from the Alexandria database"}, "values": {"band_gap_eV": 2.19, "gap_type": "indirect, but nearly direct", "valence_top_at": "Γ", "conduction_bottom_at": "zone-boundary point k = (0.5, 0.5, −0.5)", "least_direct_gap_eV": 2.21, "least_direct_gap_at": "Γ", "band_gap_with_spin_orbit_eV": 1.9, "least_direct_gap_with_spin_orbit_eV": 1.92}, "ground_state": {"method": "r²SCAN+rVV10", "program": "our DFT code", "energy_above_hull_meV_per_atom": 11, "band_gap_eV": 1.82, "band_gap_with_spin_orbit_eV": 1.53, "magnetic_order_without_4f_moments": "none"}, "notes_on_the_results": {"notes": ["The gap with spin–orbit coupling is HSE06's, less the 0.29 eV that the coupling takes from the gap in VASP's r²SCAN on this structure. That is only an estimate, and may be too wide, since VASP's band edges weren't searched for. The least direct gap with it is estimated in the same way. The coupling can't be added in our DFT code, since our PAW files with 4f electrons in the core are only scalar-relativistic.", "The remaining notes are on the crystal's structure and ground state.", "The ground state's band edges weren't searched for again with spin–orbit coupling, so its gap with that may be too wide."]}, "run_times": {"this_property": ["Our DFT code, HSE06 single point with band energies (8 atoms, 45 k-points, bands at 6 k-points): 4.8 min on 32 vCPUs (Intel Xeon)."]}}